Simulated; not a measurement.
{"formula": "Cr2Mo3O12", "space_group": "Pbcn", "property": "band gap", "method": {"name": "HSE06, without phonons or spin–orbit coupling", "program": "dft", "known_error": "In our tests on 44 magnetic insulators of 3d metals, HSE06 missed the measured gap, mostly an edge of absorption, by 0.7 eV on average, and was usually too wide."}, "notes": ["HSE06's band edges were sought on its k-mesh, at points where the ground state's bands lie at or near their edges, and where its own levels pointed to a narrower gap. So a place that symmetry doesn't fix is usually taken from those bands, and is only rough.", "Excitations within a partly filled d shell can absorb light far below this gap.", "Coordinates of k are in the reciprocal axes of the conventional cell.", "The remaining notes are on the crystal's structure and ground state.", "r²SCAN+U can choose the wrong magnetic order, or give one to a crystal that really has none."], "structure": {"cell": {"a": 12.721, "b": 9.224, "c": 9.3}, "sites": [["Cr", "8d", 0.1192, 0.2501, 0.0367], ["Mo", "4c", 0, 0.5233, 0.25], ["Mo", "8d", 0.1457, 0.1, 0.3779], ["O", "8d", 0.0223, 0.1759, 0.4192], ["O", "8d", 0.0604, 0.3688, 0.8822], ["O", "8d", 0.0969, 0.4112, 0.1719], ["O", "8d", 0.1412, 0.0895, 0.9032], ["O", "8d", 0.1755, 0.1331, 0.1953], ["O", "8d", 0.2411, 0.1771, 0.4917]], "relaxed_in": "r²SCAN+U (U = 1 eV on Cr and 2.7 eV on Mo)", "starting_structure": "a calculated one from the Materials Project"}, "values": {"band_gap_eV": 4.18, "gap_type": "indirect, but nearly direct", "valence_top_at": "Γ", "conduction_bottom_at": "zone-boundary point k = (0.5, 0.5, 0.5)", "least_direct_gap_eV": 4.2, "least_direct_gap_at": "near k = (0.44, 0.5, 0.33)", "sizes_of_the_largest_moments_within_atomic_spheres_μB": {"Cr": 2.39}}, "ground_state": {"method": "r²SCAN+U", "program": "dft", "energy_above_hull_meV_per_atom": 0, "band_gap_eV": 2.93, "magnetic_order": "antiferromagnetic"}, "run_times": {"this_property": ["HSE06 single point with band energies (68 atoms, 4 k-points, bands at 6 k-points, spin-polarised): 3.4 min on 32 vCPUs (AMD EPYC)."]}}